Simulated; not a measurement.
{"formula": "Na3Ni5O10", "space_group": "P-1", "property": "refractive index and optical absorption", "method": {"name": "r²SCAN+U by independent particles, moved to HSE06's gap, without excitons, local fields, phonons or spin–orbit coupling", "program": "dft", "known_error": "We have no test on magnets, and in our tests on 54 other crystals with direct gaps over 1.2 eV, it missed the refractive index measured below the gap by 3% on average."}, "notes": ["The onsets share the error of HSE06's gap. In our tests on 44 magnetic insulators of 3d metals, HSE06 missed the measured gap, mostly an edge of absorption, by 0.7 eV on average, and was usually too wide.", "The remaining notes are on the crystal's structure and ground state.", "In our tests on oxides, the gap in r²SCAN with a U missed measured ones by 0.5 eV on average, and was about as often too wide as too narrow.", "r²SCAN+U can choose the wrong magnetic order, or give one to a crystal that really has none."], "caution": "Some of these results are doubtful; see the notes after them.", "structure": {"cell": {"a": 4.853, "b": 6.358, "c": 6.946, "alpha": 110.41, "beta": 96.07, "gamma": 103.87}, "sites": [["Na", "1a", 0, 0, 0], ["Na", "2i", 0.2052, 0.3973, 0.3883], ["Ni", "1c", 0, 0.5, 0], ["Ni", "2i", 0.199, 0.9004, 0.4032], ["Ni", "2i", 0.3969, 0.2966, 0.7978], ["O", "2i", 0.081, 0.3898, 0.702], ["O", "2i", 0.0865, 0.9747, 0.6629], ["O", "2i", 0.2866, 0.8083, 0.1349], ["O", "2i", 0.2919, 0.3749, 0.0607], ["O", "2i", 0.4892, 0.2049, 0.5259]], "relaxed_in": "r²SCAN+U (U = 2.4 eV on Ni)", "starting_structure": "a calculated one from the Materials Project"}, "values": {"refractive_index_at_long_wavelengths": 2.42, "electronic_permittivity": 5.87, "refractive_index_at_589_nm": 2.75, "refractive_index_at_589_nm_by_polarisation": {"at 28° from b": 2.24, "at 47° from c": 2.89, "at 5° from a": 3.06}, "birefringence_at_long_wavelengths": 0.527, "birefringence_at_589_nm": 0.811, "abbe_number": null, "onset_of_direct_absorption_at_1_per_μm_eV": 2.19, "onset_above_band_gap_eV": 0.08, "onset_of_direct_absorption_at_10_per_μm_eV": 2.68, "direct_absorption_at_589_nm_per_μm": 0, "efficiency_of_an_ideal_solar_cell_0.5_μm_thick_by_direct_absorption_percent": 18.1}, "ground_state": {"method": "r²SCAN+U", "program": "dft", "energy_above_hull_meV_per_atom": 15, "magnetic_order": "antiferromagnetic", "kind_of_order_is_decided_in_this_method": false}, "notes_on_the_results": {"notes": ["Every transition is moved up by 1.38 eV, which makes the least direct gap 2.15 eV, as in HSE06. The band gap in HSE06 is 2.11 eV, and without phonons nothing is absorbed between the two.", "The transition across r²SCAN+U's least direct gap is forbidden or nearly so: its Kane energy 2|p|²/m is under 0.01 eV. No transition at that point up to 3.0 eV higher has a mean Kane energy of 1 eV.", "Some polarisation reaches 1 per μm at 2.16 eV, and at 2.35 eV all of them do, a spread of 0.19 eV. The first polarisation lies at 17° from a and the last nearly perpendicular to the ac plane, 87° apart.", "Up to 9 eV, the mean ε₂, smoothed by 0.1 eV, has peaks of 2.2 at 2.9 eV and 11 at 4.1 eV.", "The mean index rises by 0.2738 from 656 to 486 nm, for an Abbe number of 6.4, which doesn't count, since the crystal absorbs at or near those wavelengths.", "Sunlight (AM1.5G) offers 12.2 mA/cm² above the band gap of 2.11 eV, of which a film 500 nm thick on a mirror, with no reflection at its front, absorbs 10.9. With only the radiative loss of a perfect absorber with that gap, a film's efficiency would be 18.1%. That is as uncertain as the absorption near the edge.", "The shift exceeds the gap that it corrects, so the strength of the absorption near the edge is uncertain. Where that absorption is strong, the index is uncertain too, even at long wavelengths. In a magnet one shift for all transitions is crude, and those within an ion's own shell, which colour many such crystals, are missing.", "The remaining notes are on the crystal's structure and ground state.", "The magnetic order is undecided, since the lowest states are too close to rank with confidence.", "The gap depends on the order: in r²SCAN+U and on the same k-points, another state, with a net moment of 1.0 μB per formula unit, has a gap that is 0.09 eV narrower."]}, "run_times": {"this_property": ["HSE06 single point with band energies (36 atoms, 3×3×3 k-mesh, bands at 10 k-points, spin-polarised): 56 s on 32 vCPUs (AMD EPYC).", "r²SCAN+U single point with independent-particle optics (36 atoms, 120 k-points, 318 bands, k·p interpolation between the k-points, spin-polarised): 8.3 min on 16 vCPUs (Intel Xeon).", "r²SCAN+U single point with independent-particle optics (36 atoms, 120 k-points, 1 k-point for the optics, 94 empty bands, spin-polarised): 3.3 min on 16 vCPUs (Intel Xeon).", "Together these used 3.6 vCPU-hours."]}}